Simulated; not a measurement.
{"formula": "C6H17GeN3S3", "space_group": "P-1", "property": "effective masses", "method": {"name": "r²SCAN+rVV10 without spin–orbit coupling or phonons, as the bare bands' conductivity masses, averaged over each edge's carriers at 300 K", "program": "The DFT code and BoltzTraP2 26.3.1"}, "notes": ["A carrier's mass is the harmonic mean over directions.", "The distance to the next band is the least at one k-point, among the states within 0.1 eV of the edge.", "A density-of-states mass gives the effective density of states at 300 K, and can lie under the conductivity mass where a band isn't parabolic.", "Coordinates of k are in the reciprocal axes of the conventional cell.", "The remaining notes are on the crystal's structure and ground state.", "In a crystal of molecules, the gap in r²SCAN+rVV10 was typically 35 to 45% narrower than by G₀W₀ in our tests."], "structure": {"cell": {"a": 7.407, "b": 8.076, "c": 10.282, "alpha": 73.72, "beta": 76.42, "gamma": 89.21}, "sites": [["N", "2i", 0.0542, 0.2967, 0.1547], ["N", "2i", 0.1741, 0.9342, 0.2774], ["N", "2i", 0.3477, 0.6932, 0.4653], ["H", "2i", 0.0399, 0.609, 0.8287], ["H", "2i", 0.038, 0.8888, 0.1296], ["H", "2i", 0.0709, 0.2158, 0.6081], ["H", "2i", 0.0772, 0.5851, 0.5652], ["H", "2i", 0.104, 0.6694, 0.31], ["H", "2i", 0.1179, 0.8466, 0.9121], ["H", "2i", 0.1395, 0.9117, 0.7296], ["H", "2i", 0.1309, 0.3429, 0.0512], ["H", "2i", 0.1429, 0.2856, 0.2212], ["H", "2i", 0.114, 0.8052, 0.558], ["H", "2i", 0.2164, 0.0543, 0.0619], ["H", "2i", 0.3742, 0.5957, 0.4156], ["H", "2i", 0.4178, 0.8306, 0.1796], ["H", "2i", 0.4004, 0.6554, 0.554], ["H", "2i", 0.4062, 0.1612, 0.6504], ["H", "2i", 0.4418, 0.0466, 0.1831], ["H", "2i", 0.4174, 0.9536, 0.4347], ["Ge", "2i", 0.4657, 0.5152, 0.8512], ["C", "2i", 0.0404, 0.8706, 0.8313], ["C", "2i", 0.0791, 0.7699, 0.3655], ["C", "2i", 0.1021, 0.996, 0.1523], ["C", "2i", 0.1428, 0.71, 0.4996], ["C", "2i", 0.3752, 0.9197, 0.2437], ["C", "2i", 0.4457, 0.8604, 0.3744], ["S", "2i", 0.2274, 0.3939, 0.8184], ["S", "2i", 0.3494, 0.3443, 0.3455], ["S", "2i", 0.3767, 0.6695, 1.0075]], "relaxed_in": "r²SCAN+rVV10", "starting_structure": "a measured one from the Crystallography Open Database"}, "values": {"electron_mass_mₑ": 4.3, "electron_masses_by_direction_mₑ": {"at 18° from b": 2.7, "at 24° from the normal to the bc plane": 4.5, "at 20° from [101]": 8.8}, "electron_density_of_states_mass_mₑ": 3.4, "effective_density_of_conduction_states_at_300_K_per_cm3": 1.6e+20, "conduction_bottom_at": "zone-boundary point k = (0.5, 0, 0.5)", "distance_to_the_next_conduction_band_eV": 0.46, "hole_mass_mₑ": 5.4, "hole_masses_by_direction_mₑ": {"at 20° from [110]": 3.1, "at 3° from [1−1−1]": 6.1, "at 7° from [01−1]": 14}, "hole_density_of_states_mass_mₑ": 5.3, "effective_density_of_valence_states_at_300_K_per_cm3": 3e+20, "valence_top_at": "zone-boundary point k = (0, 0.5, 0)", "distance_to_the_next_valence_band_eV": 0.01}, "ground_state": {"method": "r²SCAN+rVV10", "program": "dft", "energy_above_hull_meV_per_atom": 87, "magnetic_order": "none"}, "notes_on_the_results": {"on_the_method": {"known_error": "We have no test on crystals of molecules or on bands as narrow as its electrons' and holes', whose masses depend strongly on the functional, and whose real carriers often hop as small polarons."}}, "run_times": {"this_property": ["r²SCAN+rVV10 single point with band energies, 5 runs (60 atoms, 18 k-points): from 15 s (bands at 58 k-points) to 55 s (bands at 294 k-points) on 16 vCPUs, summing to 2.9 min.", "BoltzTraP2, band interpolation and Boltzmann transport (60 atoms, 7 bands, 344 irreducible k-points): 7 s on 4 vCPUs (AMD EPYC).", "Together these used 47 vCPU-minutes."]}}